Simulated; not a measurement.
{"series": "Capture at the (-1/-2) level of Mg_Zn in crystalline InGaZnO₄, with Ga and Zn ordered in rows, alone and with a neighbouring defect", "what_changes": "the neighbour", "about": "These values are gathered from the members' own records, and the series may have further members that aren't given here. A pair of members is compared in the methods that have both. The methods disagree on it if two put it in opposite orders, each by more than any stated margin, and it's otherwise too close to tell if one is within that margin. Signs are counted likewise. A percentage is null where the mean size is within the margin. Agreement between methods doesn't show that they're right.", "quantities": [{"quantity": "the level above the valence band, in eV", "methods_and_checks": ["DFT, in supercells of 120 to 224 sites, with the screened hybrid HSE06, r²SCAN with 1/ε∞ of exact exchange (DD-r²SCAN), the middle-range hybrid HISS and plain r²SCAN. Each has its own band edges and its own curves, along the line between the two charges' minima. A small v is a vacancy. HSE06's levels passed their lab check, missing 55 measured ones, mostly in Si, Ge and GaN, by 0.13 eV on average (10% of the gap), while HISS's and r²SCAN's failed it. HSE06's differences within a host missed by 0.14 eV, nearly their own mean size, its only three in oxides were about 0.4 eV too shallow, and no gate oxide or silicon nitride was checked."], "members": [{"member": "Mg_Zn–v_In", "note": "It lies on site 2 of In's 2 kinds (6 O at a mean 2.19 Å in the crystal). Its own record has further notes. The search for starts, in HSE06 or r²SCAN, met a state well under its own lowest Mg_Zn–v_In(-1), at this charge or another, in which the host had rearranged further or another defect had formed. That state wasn't taken as a start. The search for starts, in HSE06 or r²SCAN, met a state well under its own lowest Mg_Zn–v_In(-2), at this charge or another, in which the host had rearranged further or another defect had formed. That state wasn't taken as a start.", "HSE06": 1.27, "DD-r²SCAN": 2.0, "HISS": 1.85, "r²SCAN": 0.43}, {"member": "Mg_Zn–v_Zn", "note": "-1 is never the stable charge. Its own record has further notes.", "HSE06": 1.13, "DD-r²SCAN": 1.81, "HISS": 1.7}, {"member": "Mg_Zn–O_i", "note": "-1 is never the stable charge. Its own record has further notes.", "HSE06": 2.23, "DD-r²SCAN": 2.83, "HISS": 2.73, "r²SCAN": 1.37}], "agreement": {"margin": 0.03, "all methods": {"on_each_member's_sign": {"agree": 3, "disagree": 0}, "on_each_pair's_order": {"agree": 3, "disagree": 0}}, "DD-r²SCAN against HSE06": {"on_each_member's_sign": {"agree": 3, "disagree": 0}, "on_each_pair's_order": {"agree": 3, "disagree": 0}, "mean_difference": 0.67, "mean_absolute_difference_as_percent_of_the_mean_size": 43.4, "mean_absolute_difference_in_changes_between_members_as_percent_of_their_mean_size": 11.8}, "HISS against HSE06": {"on_each_member's_sign": {"agree": 3, "disagree": 0}, "on_each_pair's_order": {"agree": 3, "disagree": 0}, "mean_difference": 0.55, "mean_absolute_difference_as_percent_of_the_mean_size": 35.6, "mean_absolute_difference_in_changes_between_members_as_percent_of_their_mean_size": 7.3}, "r²SCAN against HSE06": {"on_each_member's_sign": {"agree": 2, "disagree": 0}, "on_each_pair's_order": {"agree": 1, "disagree": 0}, "mean_difference": -0.85, "mean_absolute_difference_as_percent_of_the_mean_size": 48.6, "mean_absolute_difference_in_changes_between_members_as_percent_of_their_mean_size": 2.1}}}, {"quantity": "the mean of the two charges' relaxation energies, in eV", "methods_and_checks": ["DFT, in supercells of 120 to 224 sites, with the screened hybrid HSE06, r²SCAN with 1/ε∞ of exact exchange (DD-r²SCAN), the middle-range hybrid HISS and plain r²SCAN. Each has its own band edges and its own curves, along the line between the two charges' minima. A small v is a vacancy. These missed their lab check: 20 in HSE06, mostly in GaN, were too large by 0.17 eV on average (53% of their mean), as an offset and not a factor, though changes within a host were good to 28%."], "members": [{"member": "Mg_Zn–v_In", "note": "It lies on site 2 of In's 2 kinds (6 O at a mean 2.19 Å in the crystal). Its own record has further notes. HSE06's and r²SCAN's rest on an extended curve.", "HSE06": 1.11, "DD-r²SCAN": 1.24, "HISS": 1.32}, {"member": "Mg_Zn–v_Zn", "note": "-1 is never the stable charge. Its own record has further notes.", "HSE06": 1.12, "DD-r²SCAN": 1.32, "HISS": 1.5}, {"member": "Mg_Zn–O_i", "note": "-1 is never the stable charge. Its own record has further notes.", "HSE06": 1.7, "DD-r²SCAN": 1.83, "HISS": 1.96, "r²SCAN": 1.33}]}, {"quantity": "the classical barrier to capturing an electron, in eV, where the level is in the gap and the curves give one under 2.5", "methods_and_checks": ["DFT, in supercells of 120 to 224 sites, with the screened hybrid HSE06, r²SCAN with 1/ε∞ of exact exchange (DD-r²SCAN), the middle-range hybrid HISS and plain r²SCAN. Each has its own band edges and its own curves, along the line between the two charges' minima. A small v is a vacancy. These missed their lab check: half of 16 in HSE06 were 0.12 to 2.3 eV where the measured activation energy is under 0.09, so a high one doesn't show that the real capture is slow."], "members": [{"member": "Mg_Zn–v_In", "note": "It lies on site 2 of In's 2 kinds (6 O at a mean 2.19 Å in the crystal). Its own record has further notes. HSE06's, DD-r²SCAN's and r²SCAN's rest on an extended curve.", "HSE06": 0.05}, {"member": "Mg_Zn–v_Zn", "note": "-1 is never the stable charge. Its own record has further notes.", "HSE06": 0.04, "HISS": 0.09}, {"member": "Mg_Zn–O_i", "note": "-1 is never the stable charge. Its own record has further notes.", "DD-r²SCAN": 0.08, "HISS": 0.09}]}, {"quantity": "the classical barrier to capturing a hole, in eV, where the level is in the gap and the curves give one under 2.5", "methods_and_checks": ["DFT, in supercells of 120 to 224 sites, with the screened hybrid HSE06, r²SCAN with 1/ε∞ of exact exchange (DD-r²SCAN), the middle-range hybrid HISS and plain r²SCAN. Each has its own band edges and its own curves, along the line between the two charges' minima. A small v is a vacancy. These missed their lab check: half of 16 in HSE06 were 0.12 to 2.3 eV where the measured activation energy is under 0.09, so a high one doesn't show that the real capture is slow."], "members": [{"member": "Mg_Zn–v_In", "note": "It lies on site 2 of In's 2 kinds (6 O at a mean 2.19 Å in the crystal). Its own record has further notes. HSE06's, DD-r²SCAN's, HISS's and r²SCAN's rest on an extended curve.", "HSE06": 0.02, "HISS": 0.08, "r²SCAN": 0.0}, {"member": "Mg_Zn–v_Zn", "note": "-1 is never the stable charge. Its own record has further notes. HSE06's, DD-r²SCAN's and HISS's rest on an extended curve.", "HSE06": 0.01, "DD-r²SCAN": 0.08, "HISS": 0.02}, {"member": "Mg_Zn–O_i", "note": "-1 is never the stable charge. Its own record has further notes. HSE06's, DD-r²SCAN's, HISS's and r²SCAN's rest on an extended curve.", "r²SCAN": 0.06}]}]}